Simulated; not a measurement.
{"formula": "GeF2", "space_group": "Pnma", "property": "band gap", "method": {"name": "HSE06, without phonons or spin–orbit coupling, but for the values that name the coupling", "program": "dft", "known_error": "In our tests on ten ionic halides to which it gave 4 to 6 eV, HSE06 was 1.1 to 2.6 eV narrower than the measured band gap."}, "notes": ["HSE06's band edges were sought on its k-mesh, at points where the ground state's bands lie at or near their edges, and where its own levels pointed to a narrower gap. So a place that symmetry doesn't fix is usually taken from those bands, and is only rough.", "Coordinates of k are in the reciprocal axes of the conventional cell."], "caution": "The crystal's structure or ground state is in some doubt; see the notes after the results.", "structure": {"cell": {"a": 8.271, "b": 5.224, "c": 4.285}, "sites": [["Ge", "4c", 0.1131, 0.25, 0.2612], ["F", "4a", 0, 0, 0], ["F", "4c", 0.2781, 0.25, 0.9819]], "relaxed_in": "r²SCAN+rVV10", "starting_structure": "a calculated one from the Materials Project"}, "values": {"band_gap_eV": 5.21, "gap_type": "indirect", "valence_top_at": "Γ", "conduction_bottom_at": "near k = (0, 0.32, 0)", "least_direct_gap_eV": 5.5, "least_direct_gap_at": "near k = (0, 0.19, 0)", "band_gap_with_spin_orbit_eV": 5.2}, "ground_state": {"method": "r²SCAN+rVV10", "program": "dft", "energy_above_hull_meV_per_atom": 28, "band_gap_eV": 4.47, "magnetic_order": "none"}, "notes_on_the_results": {"notes": ["The gap with spin–orbit coupling is HSE06's, less the 0.01 eV that the coupling takes from the gap in r²SCAN on this structure.", "The remaining notes are on the crystal's structure and ground state.", "Another structure of this formula, a measured one (COD 1528938) in space group P2_12_12_1, lies 7 meV per atom below the crystal."]}, "run_times": {"this_property": ["HSE06 single point with band energies (12 atoms, 32 k-points, bands at 2 k-points): 13 s on 16 vCPUs (AMD EPYC).", "r²SCAN single point, 2 runs (12 atoms): 7 s (48 k-points) and 12 s (210 k-points) on 4 vCPUs (AMD EPYC).", "r²SCAN single point with band energies, 2 runs (12 atoms, 48 k-points): 7 s (bands at 18 k-points) and 12 s (bands at 67 k-points) on 4 vCPUs (AMD EPYC).", "r²SCAN+SOC single point with band energies (12 atoms, 48 k-points, with a search for the band edges over many further k-points): 6 s on 16 vCPUs (AMD EPYC).", "Together these used 7.6 vCPU-minutes.", "Of these, the runs added for a study of the band edges with spin–orbit coupling (methods run: r²SCAN, r²SCAN+SOC) used 4.1 vCPU-minutes.", "A calculation may also rest on runs that weren't added for it."]}}